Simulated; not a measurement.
{"formula": "LiUTiS4", "space_group": "Imma", "property": "plasma frequency and Fermi velocity", "method": {"name": "r²SCAN", "program": "The DFT code and BoltzTraP2 26.3.1", "known_error": "In our tests on 28 metals, its plasma frequencies missed the measured ones by 13% in the median and were mostly too high, most of all in the magnets Fe and FeSn, at 1.7 and 2.6 times the measured."}, "notes": ["BoltzTraP2 interpolated the bands from 268 irreducible k-points. The sums over the Fermi surface are at 300 K, without spin–orbit coupling. The plasma frequency is Drude's, unscreened. All electrons are taken to have one mean free path λ, which isn't calculated. Correlations that make electrons heavier are left out.", "In reality an actinide's 5f bands are much changed by spin–orbit coupling and by correlation, which are left out, so these figures are only a rough guide wherever those bands reach the Fermi level.", "These are the figures of the magnetic order that is given, and can change much with that order.", "The remaining notes are on the crystal's structure and ground state.", "A partly filled 5f shell has several states in r²SCAN, and a calculation can end in one that is up to 0.1 eV per atom above the lowest, with another gap and another ranking of the magnetic orders.", "The ground state's moments on uranium are the spins alone, without the orbital moments that spin–orbit coupling brings. The real moments on uranium, and their order, may be quite different, or they may vanish.", "r²SCAN puts the filled 5f levels of uranium too high and the empty ones too low, which can close a gap, and then makes its magnetic order unreliable.", "Without a U, r²SCAN can turn an insulating sulfide or selenide with moments into a metal, as r²SCAN did GaV₄S₈ in our tests, though most such metals had no gap in HSE06 either.", "r²SCAN can give a metal moments that are too large, or that the real one lacks, and can choose the wrong order."], "values": {"plasma_frequency_eV": 0.78, "rms_fermi_velocity_1e5_m_per_s": 1.02, "resistivity_times_mean_free_path_1e-16_ohm_m2": 95.9, "lowest_plasma_frequency_eV": 0.6, "highest_plasma_frequency_eV": 0.89, "resistivity_times_mean_free_path_along_best_axis_1e-16_ohm_m2": 79.7, "resistivity_times_mean_free_path_along_worst_axis_1e-16_ohm_m2": 137, "spin_polarisation_of_current_percent": 100}, "structure": {"cell": {"a": 7.261, "b": 8.034, "c": 10.516}, "sites": [["Li", "4e", 0, 0.25, 0.6392], ["U", "4a", 0, 0, 0], ["Ti", "4c", 0.25, 0.25, 0.25], ["S", "8h", 0, 0.0352, 0.2543], ["S", "8i", 0.2467, 0.25, 0.0119]], "relaxed_in": "r²SCAN", "starting_structure": "a calculated one from the Alexandria database"}, "ground_state": {"method": "r²SCAN", "program": "dft", "energy_above_hull_meV_per_atom": 35, "magnetic_order": "ferromagnetic"}, "notes_on_the_results": {"notes": ["The plasma frequency is 0.89 eV along a, 0.81 along c and 0.60 along b, with a root mean square of 0.78.", "The resistivity times λ is 79.7 × 10⁻¹⁶ Ω m² along a, 87.3 along c and 137 along b, with a harmonic mean of 95.9.", "The mean plasma frequency is 0.78 eV for the majority spin and 0.00 eV for the minority spin, which add in squares. In these sums the two spins have 0.48 and 0.00 states per eV and atom. With one relaxation time, the current's spin polarisation is 100%, in favour of the majority spin."]}, "run_times": {"this_property": ["r²SCAN single point with band energies, 5 runs (14 atoms, 288 k-points, spin-polarised): from 26 s (bands at 54 k-points) to 64 s (bands at 320 k-points) on 16 vCPUs, summing to 3.8 min.", "BoltzTraP2, band interpolation and Boltzmann transport, 3 runs (14 atoms, 9 bands): from 2 s (54 irreducible k-points) to 4 s (268 irreducible k-points) on 4 vCPUs (AMD EPYC), summing to 8 s.", "Together these used 61 vCPU-minutes."]}}